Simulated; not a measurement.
{"subject": "Segregation of F as an interstitial to the coincidence interface of NiAl(110) with two sheets of graphene", "series": ["Guests as interstitials at the coincidence interface of NiAl(110) with two sheets of graphene, in which the guest changes", "F as an interstitial at the interfaces of NiAl (CsCl type), in which the other material or the faces that meet changes"], "method": "Plane-wave PAW r²SCAN+rVV10, at a cutoff of 570 eV, with no spin–orbit coupling, zero-point energy or entropy. The periodic cell has 188 sites and one guest for every 1.04 nm² of the interface, 8.6 Å from its images. Its size is fixed, and its second interface, whose atoms are held, is 13.7 Å away across the NiAl. The learned potential PET-MAD proposed forms at the interface from 66 starts. r²SCAN+rVV10 relaxed 16 of those forms, mostly the likeliest to be lowest. The perfect crystal, in a cell of 128 sites, was searched likewise. Throughout, the perfect crystal included, the guest is an added atom. It may prefer another sort of site, which isn't compared here. A guest beside a vacancy wasn't tried, and a large one may lie lower there. Nor was it tried on the sites of the C or inside that, where it may lie lower. Relaxations ran to 0.015 eV/Å, looser than the program's default, on 5 k-points with a Gaussian smearing of 0.25 eV. Each energy is a single point on 29 k-points, at a smearing of 0.15 eV, with a search for lower electronic states, extrapolated to no smearing. In those the program solves a few k-points and interpolates to the rest, which isn't its default, and the search's trials take a coarser mesh. The other cells' meshes are about as dense. The other methods are such single points on r²SCAN+rVV10's lowest structures, scaled to their own volume of NiAl: rev-vdW-DF2 (510 eV, lengths × 1.0083) and RPBE+D4 (510 eV, lengths × 0.9979). Neighbours are an element's atoms up to 1.25 times as far as its nearest. A Bader charge is left out where the program warned that the basins are ill-defined. A segregation energy is a form's energy less that of the guest's lowest form in the perfect crystal, so a negative one means that the interface binds it. Whether the guest would dissolve or precipitate isn't tested.", "known_errors": "In our tests on 6 cases at interfaces, twice the area moved the lowest segregation energy by 0.04 eV on average (8% of the mean size, and at most 0.11 eV), and the change in the work of separation by 0.07 eV on average (8% of the mean size, and at most 0.18 eV). Harder searches on other potentials found a form over 0.05 eV lower, in the bulk or at the interface, in none of 20 random cases, and on the faces in 4 of 20. None of those tests had a compound wire or SiO2. An added guest in a conducting compound has many forms. ", "lab_check": "Too few measurements could be compared to pass or fail our segregation energies at interfaces. Against the only one, a loosely measured enthalpy at Al's interface with Al₂O₃, r²SCAN bound the guest too weakly, by 57% of the measured size.", "clean_interface": {"method": "r²SCAN+rVV10", "surface_cells_of_wire_and_partner": [9, 20], "angle_between_their_shortest_lattice_vectors_deg": 30.0, "wire_strain_percent": 0, "partner_principal_strains_percent": [0.8, -1.2], "wire_thickness_A": 13.7, "partner_thickness_A": 7.0, "wire_atoms_in_a_full_layer": 18, "wire_atoms_added_at_the_interface": 0, "wires_outer_layers": [{"atoms": 18, "spacing_from_the_partners_first_layer_A": 3.64}], "pairs_across_the_interface": {"Al-C": {"shortest_A": 3.58}, "Ni-C": {"shortest_A": 3.73}}, "work_of_separation_J_m2": 0.39, "work_of_parting_one_layer_within_the_wire_J_m2": 4.08, "found_by": "learned potentials' searches over translations and the number of the wire's formula units, with the lowest forms relaxed in r²SCAN+rVV10. The orientation and termination were chosen, and the interface was kept sharp."}, "in_the_perfect_crystal": [{"form": "interstitial", "r²SCAN+rVV10": {"nearest_site_of_the_clean_cell_A": 1.51, "guest_to_neighbours_A": {"Al": [1.78, 1.78], "Ni": [2.08, 2.09, 2.6]}, "guest_Voronoi_volume_A3": 9.2, "largest_move_of_the_host_A": 0.38}}], "at_the_interface": [{"form": "interstitial, 0.5 Å from the plane", "such_places_per_nm2": 1.92, "r²SCAN+rVV10": {"nearest_site_of_the_clean_cell_A": 1.87, "guest_to_neighbours_A": {"Al": [1.9, 1.9], "Ni": [2.37, 2.79]}, "guest_Voronoi_volume_A3": 14.4, "largest_move_of_the_host_A": 0.15, "guest_Bader_charge_e": -0.97, "segregation_energy_eV": -3.58}}, {"form": "interstitial, 0.5 Å from the plane", "such_places_per_nm2": 0.96, "r²SCAN+rVV10": {"nearest_site_of_the_clean_cell_A": 1.84, "guest_to_neighbours_A": {"Al": [1.87, 1.91], "Ni": [2.56, 2.62]}, "guest_Voronoi_volume_A3": 14.7, "largest_move_of_the_host_A": 0.16, "guest_Bader_charge_e": -0.98, "segregation_energy_eV": -3.57}}, {"form": "interstitial, 0.5 Å from the plane", "such_places_per_nm2": 1.92, "r²SCAN+rVV10": {"nearest_site_of_the_clean_cell_A": 1.63, "guest_to_neighbours_A": {"Al": [1.73], "Ni": [2.13]}, "guest_Voronoi_volume_A3": 15.4, "largest_move_of_the_host_A": 0.16, "guest_Bader_charge_e": -0.9, "segregation_energy_eV": -3.56}}, {"form": "interstitial, 0.5 Å from the plane", "such_places_per_nm2": 1.92, "r²SCAN+rVV10": {"nearest_site_of_the_clean_cell_A": 1.61, "guest_to_neighbours_A": {"Al": [1.73], "Ni": [2.29, 2.38]}, "guest_Voronoi_volume_A3": 15.2, "largest_move_of_the_host_A": 0.15, "guest_Bader_charge_e": -0.9, "segregation_energy_eV": -3.56}}, {"form": "interstitial, 0.5 Å from the plane", "such_places_per_nm2": 0.96, "r²SCAN+rVV10": {"nearest_site_of_the_clean_cell_A": 1.84, "guest_to_neighbours_A": {"Al": [1.87, 1.91], "Ni": [2.51, 2.67]}, "guest_Voronoi_volume_A3": 14.8, "largest_move_of_the_host_A": 0.2, "guest_Bader_charge_e": -0.98, "segregation_energy_eV": -3.56}}, {"form": "interstitial, 0.5 Å from the plane", "such_places_per_nm2": 1.92, "r²SCAN+rVV10": {"nearest_site_of_the_clean_cell_A": 1.59, "guest_to_neighbours_A": {"Al": [1.72], "Ni": [2.24, 2.51]}, "guest_Voronoi_volume_A3": 15.5, "largest_move_of_the_host_A": 0.18, "guest_Bader_charge_e": -0.9, "segregation_energy_eV": -3.55}}], "lowest_form": {"segregation_energy_eV": {"r²SCAN+rVV10": -3.58, "rev-vdW-DF2": -3.25, "RPBE+D4": -3.89}, "agreement": "The methods agree on the sign. In r²SCAN+rVV10, rev-vdW-DF2 and RPBE+D4 the interface binds the guest. They span 0.64 eV, or 16% of the largest."}, "cohesion": {"method": "The cell is parted between its two materials by 13 Å of vacuum, with a dipole correction, and relaxed. The change in the work of separation is the guest's energy on the faces less that in its lowest form at the interface (Rice and Wang's measure), so a positive one strengthens it and a negative one embrittles it. This is ideal brittle parting, with no plasticity, and it matters only as far as the guest gathers there. r²SCAN+rVV10 relaxed 6 of the potential's forms on the faces. The two materials stay joined at the cell's second interface.", "lab_check": "This sort missed its lab check, of the sign of a guest's effect on adhesion. With the guest in the lowest form that counted on either face, r²SCAN (in some cases r²SCAN+rVV10) had the right sign in 12 of 13 cases where it lowers a measured adhesion, and in 6 of 11 where it raises one (3 of 11 before we found values on oxides' faces unsound, and stopped counting them). With the guest kept on the wire's face those were 9 of 13 and 9 of 11. Most of the measurements are loose, and a bare face can be far more reactive than a real one.", "with_the_guest_on_the_face_of_the_wire": {"form": "added, 1.9 Å beyond the outermost plane of the face of NiAl", "r²SCAN+rVV10": {"guest_to_neighbours_A": {"Al": [1.68]}, "largest_move_of_the_host_A": 0.24, "guest_Bader_charge_e": -0.9, "change_in_work_function_eV": 0.43, "segregation_energy_eV": -3.83}, "change_in_work_of_separation_eV_per_guest": {"r²SCAN+rVV10": -0.24, "rev-vdW-DF2": -0.31, "RPBE+D4": -0.42}, "at_this_coverage": {"r²SCAN+rVV10": {"J_m2": -0.04, "percent_of_the_clean_work": -9.5}}, "agreement": "The methods agree on the sign. In r²SCAN+rVV10, rev-vdW-DF2 and RPBE+D4 it lowers the work of separation of the interface. They span 0.18 eV, or 43% of the largest."}, "with_the_guest_on_the_face_of_the_other_material": {"form": "added, 2.0 Å beyond the outermost plane of the face of C", "r²SCAN+rVV10": {"guest_to_neighbours_A": {"C": [1.52]}, "largest_move_of_the_host_A": 0.48, "guest_Bader_charge_e": -0.6, "change_in_work_function_eV": 0.96, "segregation_energy_eV": -0.75}, "change_in_work_of_separation_eV_per_guest": {"r²SCAN+rVV10": 2.84, "rev-vdW-DF2": 2.64, "RPBE+D4": 2.56}, "at_this_coverage": {"r²SCAN+rVV10": {"J_m2": 0.44, "percent_of_the_clean_work": 112.3}}, "agreement": "The methods agree on the sign. In r²SCAN+rVV10, rev-vdW-DF2 and RPBE+D4 it raises the work of this parting, which isn't the easiest. They span 0.28 eV, or 10% of the largest."}}, "structure": {"about": "The lowest form at the interface, relaxed in r²SCAN+rVV10, in Å, from the guest outwards. The interface is normal to z.", "cell": [[8.573, 0.0, 0.0], [0.0, 12.123, 0.0], [-4.121, 0.0, 20.717]], "atoms": "F 0.00 0.00 0.00; Al -1.44 -0.28 -1.19; Al 1.45 -0.28 -1.19; Ni 0.01 1.89 -1.43; Ni 0.01 -2.38 -1.45; C 0.65 -1.10 2.48; C -0.78 -1.10 2.48; C 1.37 0.12 2.48; C 0.65 1.33 2.47; C -1.50 0.12 2.47; C -0.78 1.33 2.46; Ni 0.01 -0.27 -3.26; C 1.37 -2.31 2.43; Ni -2.86 1.75 -1.40; Ni 2.87 1.75 -1.39; C -1.50 -2.31 2.43; C 2.79 0.12 2.45; C 1.37 2.54 2.42; C -1.50 2.54 2.41; C -2.92 0.12 2.45; Ni -2.85 -2.29 -1.38; Ni 2.86 -2.29 -1.38; Al -1.43 1.75 -3.30; Al 1.44 1.75 -3.30; Al -1.45 3.81 -1.21; Al 1.46 3.81 -1.21; Al -1.43 -2.29 -3.31; Al 1.44 -2.29 -3.31; C 0.65 -3.52 2.39; C -0.78 -3.52 2.39; C 2.79 -2.31 2.42; Ni -2.87 -0.27 -3.31; Ni 2.88 -0.27 -3.31; C 3.51 -1.10 2.43; C -2.92 -2.31 2.41; Al 4.29 -0.27 -1.17; C 3.51 1.33 2.43; C 2.79 2.54 2.41; C 0.65 3.75 2.38; C -3.64 -1.10 2.43; C -0.78 3.75 2.38; C -2.92 2.54 2.40; C -3.64 1.33 2.43; Al -1.43 -4.33 -1.21; Al 1.44 -4.33 -1.21; Ni 0.01 3.78 -3.33; C 1.37 -4.73 2.36; Ni 0.01 -4.33 -3.35; C -1.50 -4.73 2.36; Al -1.42 -0.27 -5.31; Al 1.43 -0.27 -5.31; C 3.51 -3.52 2.38; Ni 0.01 1.75 -5.31; C -3.64 -3.52 2.38; C 3.51 3.75 2.37; C 1.37 4.97 2.36; Al 4.29 1.76 -3.31; C -1.50 4.97 2.36; C -0.05 0.13 5.70; C -3.64 3.75 2.37; Ni 0.01 -2.29 -5.31; Ni -2.86 3.78 -3.33; Ni 2.87 3.78 -3.33; Al 4.29 3.78 -1.19; C -0.77 -1.08 5.70; C 1.38 0.13 5.70; Al 4.29 -2.29 -3.30; C -0.77 1.34 5.70; Ni 0.01 5.80 -1.40; C 2.79 -4.73 2.36; C -2.92 -4.73 2.36; Ni -2.86 -4.31 -3.33; C -0.05 -2.29 5.70; Ni 2.87 -4.31 -3.33; C 2.79 4.97 2.36; C 2.09 -1.08 5.70; Al 4.29 -4.31 -1.20; C -2.19 -1.08 5.70; C -2.92 4.97 2.36; C 2.09 1.34 5.71; C -0.05 2.56 5.71; C -2.19 1.34 5.70; Ni -2.85 1.75 -5.31; Ni 2.86 1.75 -5.31; C 1.38 -2.29 5.70; C -2.91 0.13 5.70; C 1.38 2.56 5.71; C 0.65 -5.95 2.35; C -0.78 -5.95 2.35; Ni -2.86 -2.29 -5.31; Ni 2.87 -2.29 -5.31; Ni -2.86 5.80 -1.39; Ni 2.88 5.80 -1.39; Al -1.42 3.77 -5.33; Al 1.43 3.77 -5.33; C -0.77 -3.51 5.70; C -2.91 -2.29 5.70; Al -1.42 5.79 -3.30; Al 1.44 5.79 -3.30; Al 4.29 -0.27 -5.33; C -0.77 3.77 5.71; C -2.91 2.56 5.70; Al -1.43 -4.31 -5.34; Al 1.44 -4.31 -5.34; C 2.09 -3.51 5.70; C -2.19 -3.51 5.70; C 2.09 3.77 5.71; C -4.34 0.13 5.70; C -2.19 3.77 5.70; C 3.51 -5.95 2.35; Ni 0.01 -0.27 -7.35; C -3.64 -5.95 2.35; C -0.05 -4.72 5.70; C -4.34 -2.29 5.70; C 1.38 -4.72 5.70; C -0.05 4.98 5.71; C -4.34 2.56 5.70; Al -1.42 1.75 -7.34; Al 1.43 1.75 -7.34; C -5.05 -1.08 5.70; C 1.38 4.98 5.71; C -5.05 1.34 5.71; Al -1.42 -2.29 -7.34; Al 4.29 3.77 -5.34; Al 1.44 -2.29 -7.34; Ni 0.01 5.80 -5.32; Ni 2.86 -0.27 -7.35; Al 4.29 5.79 -3.31; C -2.91 -4.72 5.70; Al 4.29 -4.31 -5.33; C -2.91 4.98 5.70; C -0.77 -5.93 5.70; Ni 0.01 3.78 -7.36; Ni -2.85 5.79 -5.32; Ni 2.87 5.79 -5.32; C -5.05 -3.51 5.70; C 2.09 -5.93 5.71; C -5.05 3.77 5.70; C -2.19 -5.93 5.70; Ni 0.01 -4.31 -7.36; C -4.34 -4.72 5.70; Al 4.29 1.75 -7.34; C -4.34 4.98 5.70; Ni 2.86 3.77 -7.36; Al 4.29 -2.29 -7.34; Ni 2.86 -4.31 -7.36; Ni 5.73 -0.27 -7.35; Al 0.17 1.75 9.26; Al -1.42 5.79 -7.34; Al 1.44 5.79 -7.34; Al -1.42 -0.27 -9.37; Al 1.43 -0.27 -9.37; Ni 0.01 1.75 -9.35; Ni -1.26 -0.27 9.44; Al 0.17 -2.29 9.26; Ni 1.60 -0.27 9.44; Ni 0.01 -2.29 -9.35; C -5.05 -5.93 5.71; Al -2.68 1.75 9.26; Al -2.69 -2.29 9.26; Ni 2.86 1.75 -9.35; Ni 2.86 -2.29 -9.35; Ni 5.72 3.77 -7.36; Al -1.42 3.77 -9.37; Al 1.43 3.77 -9.37; Ni -1.26 3.77 9.44; Ni 5.72 -4.31 -7.36; Ni 1.60 3.77 9.44; Al 4.29 5.79 -7.34; Ni -4.11 -0.27 9.44; Al 4.29 -0.27 -9.37; Al -1.42 -4.31 -9.37; Al 1.44 -4.31 -9.37; Ni -1.26 -4.31 9.44; Ni 1.60 -4.31 9.44; Al 0.17 5.79 9.26; Al -5.54 1.75 9.26; Ni -4.12 3.77 9.44; Al 4.29 3.77 -9.37; Ni 0.01 5.79 -9.35; Al -5.54 -2.29 9.26; Ni 5.72 1.75 -9.35; Ni -4.11 -4.32 9.44; Al 4.29 -4.31 -9.37; Ni 5.72 -2.29 -9.35; Al -2.68 5.79 9.26; Ni 2.86 5.79 -9.35; Al -5.54 5.79 9.26; Ni 5.72 5.79 -9.35"}, "run_times": ["r²SCAN+rVV10 stresses of the perfect crystal, for its lattice, in the DFT code (2 atoms): 11 s on 16 vCPUs (AMD EPYC).", "relaxations with the learned potential PET-MAD, which propose the guest's sites, 4 runs (128 to 188 atoms): 198 to 661 s each on 16 vCPUs (AMD EPYC, Intel Xeon).", "r²SCAN+rVV10 relaxation, 25 runs (128 to 189 atoms): 221 to 4,621 s each on 8 vCPUs (AMD EPYC, AMD EPYC 9755, Intel Xeon).", "r²SCAN+rVV10 single point, with a search for lower electronic states, in the DFT code, 3 runs (128 to 188 atoms): 225 to 1,270 s each on 16 vCPUs (AMD EPYC, Intel Xeon).", "rev-vdW-DF2 stresses of the perfect crystal, for its lattice, in the DFT code (2 atoms): 11 s on 16 vCPUs (AMD EPYC).", "rev-vdW-DF2 single point, with a search for lower electronic states, in the DFT code, 2 runs (128 to 129 atoms): 129 to 336 s each on 16 vCPUs (Intel Xeon).", "RPBE+D4 stresses of the perfect crystal, for its lattice, in the DFT code (2 atoms): 8 s on 16 vCPUs (AMD EPYC).", "RPBE+D4 single point, with a search for lower electronic states, in the DFT code, 2 runs (128 to 129 atoms): 130 to 148 s each on 16 vCPUs (AMD EPYC, Intel Xeon).", "r²SCAN+rVV10 single point, with a search for lower electronic states, in the DFT code, 11 runs (188 to 189 atoms): 48 to 91 s each on one H100.", "rev-vdW-DF2 single point, with a search for lower electronic states, in the DFT code, 6 runs (188 to 189 atoms): 29 to 46 s each on one H100.", "RPBE+D4 single point, with a search for lower electronic states, in the DFT code, 6 runs (188 to 189 atoms): 25 to 47 s each on one H100.", "r²SCAN+rVV10 relaxation, 9 runs (188 to 189 atoms): 19 to 51 s each on one H100."]}